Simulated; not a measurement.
{"formula": "La4SnSi", "space_group": "P2_1/m", "property": "Mössbauer parameters", "of": {"nucleus": "119Sn"}, "method": {"name": "r²SCAN", "program": "dft", "known_error": "These runs use the DFT code's usual PAW data, as the ground state did."}, "notes": ["The parameters are for atoms at rest. Velocities are for the γ ray of 23.87 keV. The splitting has the sign of eQVzz, for the excited level's tabulated quadrupole moment Q of −132 mb (Stone, IAEA, INDC(NDS)-0833, 2021).", "The hyperfine field rests on the calculated magnetic order, leaves out its orbital and dipolar parts, and isn't given as a value. At Sb in Pd₂MnSb it was 15% too large (Phys. Rev. C 13, OSTI 7362589).", "The isomer shift is against CaSnO₃ or SnO₂, from the density at the nucleus by a straight line that is fitted to the measured shifts of 27 sites. How well it ranks similar crystals hasn't been tested.", "Spin–orbit coupling is left out, which can move the gradients at and beside Sn. In our tests it moved some heavy elements' by next to nothing, and Bi's in Bi₂Se₃ by over half.", "The gradients are those of the magnetic state, whose order, uneven filling of the orbitals or slight distortion can give a site a gradient or an asymmetry that the structure's symmetry forbids.", "The remaining notes are on the crystal's structure and ground state.", "r²SCAN can give a metal moments that are too large, or that the real one lacks, and can choose the wrong order."], "caution": "The crystal's structure or ground state is in some doubt; see the notes after the results.", "values": {"sites": {"Sn": {"isomer_shift_mm_per_s": 1.84, "quadrupole_splitting_mm_per_s": -0.46, "Vzz_1e21_V_per_m2": 5.01, "asymmetry": 0.78, "Vzz_axis": "at 78° to its shortest bond (to La)", "contact_hyperfine_field_T": null}}}, "structure": {"cell": {"a": 5.977, "b": 7.031, "c": 9.109, "beta": 101.16}, "sites": [["La", "2e", 0.1629, 0.25, 0.0477], ["La", "2e", 0.7917, 0.25, 0.6279], ["La", "4f", 0.3285, 0.5238, 0.7475], ["Sn", "2e", 0.2255, 0.25, 0.4181], ["Si", "2e", 0.6551, 0.25, 0.9478]], "relaxed_in": "r²SCAN", "starting_structure": "a calculated one from the Alexandria database"}, "ground_state": {"method": "r²SCAN", "program": "dft", "energy_above_hull_meV_per_atom": 62, "magnetic_order": "ferromagnetic", "kind_of_order_is_decided_in_this_method": false}, "notes_on_the_results": {"notes": ["At Sn the calculation gives a contact hyperfine field of −8.2 T, counted as positive along the crystal's net spin moment.", "By Löwdin's projections in the DFT code, Sn's valence shell holds 1.40 s and 3.07 p electrons, of which the p orbital along the axis of Vzz holds 0.99 electrons, and the two across it 1.04 each on average. These counts move charge from anions to cations, so they compare only between sites with like neighbours, and to about 0.03 electron. In our tests an imbalance of under 0.2 electron followed the gradient poorly. In a few test crystals an s electron was worth about +3.6 mm/s of shift, and a p electron −0.4.", "The remaining notes are on the crystal's structure and ground state.", "The magnetic order is undecided, since a rougher run with opposed spins, which are slight within the atomic spheres, ended near or below parallel spins and wasn't followed up."]}, "run_times": {"this_property": ["r²SCAN single point with electric field gradients (12 atoms, 528 k-points, spin-polarised): 11 min on 16 vCPUs (Intel Xeon).", "r²SCAN single point with electric field gradients on a coarser k-mesh as a check (12 atoms, 270 k-points, spin-polarised): 3.6 min on 16 vCPUs (Intel Xeon).", "r²SCAN single point (12 atoms, 270 k-points, spin-polarised): 11 min on 16 vCPUs (AMD EPYC).", "Together these used 6.8 vCPU-hours."]}}